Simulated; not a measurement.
{"formula": "Sr5Se7", "space_group": "P-1", "property": "refractive index and optical absorption", "method": {"name": "r²SCAN+rVV10 by independent particles, moved to HSE06's gap, without excitons, local fields, phonons or spin–orbit coupling", "program": "dft", "known_error": "In our tests on 54 crystals with direct gaps over 1.2 eV, it missed the refractive index measured below the gap by 3% on average, while Abbe numbers were about a quarter too high, and absorption near the edge was often only half the measured."}, "notes": ["Local fields, which are strong in a molecule or a molecular ion, would lower the index most along its bonds, and can halve the birefringence.", "The onsets share the error of HSE06's gap. In our tests on 150 semiconductors to which it gave 1 to 4 eV, HSE06 missed the measured gap by 0.3 eV on average, and was up to about 1 eV too narrow in ionic ones.", "The remaining notes are on the crystal's structure and ground state.", "The gap in r²SCAN+rVV10 is typically 20 to 30% too narrow, by our tests."], "structure": {"cell": {"a": 4.536, "b": 8.583, "c": 10.202, "alpha": 84.48, "beta": 76.47, "gamma": 77.69}, "sites": [["Sr", "1a", 0, 0, 0], ["Sr", "2i", 0.0318, 0.2476, 0.5854], ["Sr", "2i", 0.3081, 0.5711, 0.8193], ["Se", "1h", 0.5, 0.5, 0.5], ["Se", "2i", 0.1223, 0.6612, 0.125], ["Se", "2i", 0.3299, 0.1635, 0.1624], ["Se", "2i", 0.3999, 0.0128, 0.3681]], "relaxed_in": "r²SCAN+rVV10", "starting_structure": "a calculated one from the Alexandria database"}, "values": {"refractive_index_at_long_wavelengths": 2.28, "electronic_permittivity": 5.19, "refractive_index_at_589_nm": 2.48, "refractive_index_at_589_nm_by_polarisation": {"at 54° from a": 2.23, "at 35° from b": 2.24, "at 22° from c": 2.9}, "birefringence_at_long_wavelengths": 0.453, "birefringence_at_589_nm": 0.67, "abbe_number": null, "onset_of_direct_absorption_at_1_per_μm_eV": 2.62, "onset_above_band_gap_eV": 0.13, "onset_of_direct_absorption_at_10_per_μm_eV": 2.94, "direct_absorption_at_589_nm_per_μm": 0, "efficiency_of_an_ideal_solar_cell_0.5_μm_thick_by_direct_absorption_percent": 9.7}, "ground_state": {"method": "r²SCAN+rVV10", "program": "dft", "energy_above_hull_meV_per_atom": 121, "magnetic_order": "none"}, "notes_on_the_results": {"notes": ["Every transition is moved up by 0.62 eV, which makes the least direct gap 2.60 eV, as in HSE06. The band gap in HSE06 is 2.49 eV, and without phonons nothing is absorbed between the two.", "The transition across r²SCAN+rVV10's least direct gap, at Γ, is weak: its Kane energy 2|p|²/m is 0.39 eV, as a mean over polarisations. The first transition at that point whose mean Kane energy is 1 eV or more lies 0.79 eV higher.", "Some polarisation reaches 1 per μm at 2.60 eV, and at 2.82 eV all of them do, a spread of 0.22 eV. The first polarisation lies at 36° from a and the last at 34° from b, 81° apart.", "Up to 10 eV, the mean ε₂, smoothed by 0.1 eV, has peaks of 3.8 at 3.1 eV, 4.6 at 3.9 eV, 8.0 at 6.2 eV and 6.3 at 7.9 eV.", "The mean index rises by 0.2776 from 656 to 486 nm, for an Abbe number of 5.3, which doesn't count, since the crystal absorbs at or near those wavelengths.", "Sunlight (AM1.5G) offers 6.3 mA/cm² above the band gap of 2.49 eV, of which a film 500 nm thick on a mirror, with no reflection at its front, absorbs 4.8 by direct transitions. With only the radiative loss of a perfect absorber with that gap, a film's efficiency would be 9.7%."]}, "run_times": {"this_property": ["HSE06 single point with band energies (12 atoms, 36 k-points, bands at 8 k-points): 25 s on 32 vCPUs (AMD EPYC).", "r²SCAN+rVV10 single point with independent-particle optics (12 atoms, 48 k-points, 12-point k-mesh for the optics, 172 bands, k·p interpolation between the k-points): 36 s on 16 vCPUs (AMD EPYC).", "r²SCAN+rVV10 single point with independent-particle optics (12 atoms, 48 k-points, 1 k-point for the optics, 49 empty bands): 20 s on 16 vCPUs (AMD EPYC).", "Together these used 28 vCPU-minutes."]}}